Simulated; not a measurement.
{"formula": "ZnAl1.25Ga0.75O4", "space_group": "Fd-3m", "property": "random alloy", "of": {"alloy": "Zn(Al1-xGax)2O4", "x": 0.375}, "method": {"name": "r²SCAN on a special quasirandom cell of 112 atoms, at 0 K and without the entropy of mixing; the gap is HSE06's without spin–orbit coupling, self-consistent on one k-point, plus what a dense mesh adds in the end members, and with degenerate band edges averaged", "program": "The DFT code, and icet 4.0 for the arrangement", "known_error": "In our tests on crystals other than halides to which it gave 4 to 6 eV, HSE06 missed 14 measured band gaps by 0.4 eV on average, nearly always too narrow, and 28 edges of absorption by as much, either way; in 15 alloys, mostly of tetrahedral semiconductors, its bowing was 0.2 eV off on average."}, "notes": ["The distances are means over each shared site's 6 nearest atoms.", "The formation energy is relative to hcp Zn, fcc Al, α-Ga and O₂ molecules.", "Our list of phases has no other structure of this formula, so none was compared."], "caution": "Some of these results are doubtful; see the notes after them.", "values": {"band_gap_eV": 5.37, "band_gap_with_spin_orbit_eV": 5.37, "gap_type": null, "valence_top_at": "Γ", "conduction_bottom_at": "Γ", "bowing_at_this_x_eV": 0.45, "end_members_gaps_in_this_structure_eV": {"ZnAl2O4": 5.99, "ZnGa2O4": 4.4}, "mixing_energy_meV_per_atom": 5.5, "interaction_parameter_eV_per_shared_site": 0.082, "formation_energy_eV_per_atom": -2.559, "density_g_per_cm3": 5.24, "volume_Å3_per_atom": 9.75, "volume_above_vegards_law_percent": 0.0, "mean_nearest_neighbour_distances_Å": {"Al–O": 1.92, "Ga–O": 1.98}}, "structure": {"origin_choice": 2, "cell": {"a": 8.174}, "sites": [["Zn", "8a", 0.125, 0.125, 0.125], [{"Al": 0.625, "Ga": 0.375}, "16d", 0.5, 0.5, 0.5], ["O", "32e", 0.2632, 0.2632, 0.2632]], "relaxed_in": "r²SCAN", "starting_structure": "one between the relaxed ZnAl2O4 and ZnGa2O4, both begun in the structure of ZnAl2O4, which is a measured one from the Crystallography Open Database"}, "ground_state": {"method": "r²SCAN", "program": "dft", "energy_above_hull_meV_per_atom": 5}, "notes_on_the_results": {"notes": ["The direct and indirect gaps are too close to tell which is the smaller.", "The bowing is of the gap at Γ, which is 5.99 eV in ZnAl2O4 and 4.61 in ZnGa2O4.", "The structure is the supercell's average, in ZnAl2O4's symmetry, and the atoms lie up to 0.08 Å from its sites. A learned potential took the relaxation's first steps, and DFT finished it."]}, "run_times": {"this_property": ["r²SCAN single point, 6 runs (14 atoms): from 4 s (4×4×4 k-mesh, spin-polarised) to 17 s (4×4×4 k-mesh) on 4 vCPUs, summing to 50 s.", "r²SCAN relaxation, 2 runs (14 atoms, 4×4×4 k-mesh): 7 s (4 steps) and 11 s (5 steps) on 4 vCPUs.", "r²SCAN relaxation (112 atoms, 2×2×2 k-mesh, 4 steps): 42 s on 16 vCPUs (AMD EPYC).", "r²SCAN single point with band energies, 6 runs (14 atoms): from 4 s (4×4×4 k-mesh, bands at 32 k-points) to 10 s (4×4×4 k-mesh, bands at 2 k-points) on 4 vCPUs, summing to 37 s.", "r²SCAN single point with band energies (112 atoms, 1 k-point, bands at 13 k-points): 61 s on 16 vCPUs (AMD EPYC).", "The learned potential PET-MAD, first guess at the structure, which DFT may not use (14 atoms): 24 s on 4 vCPUs (AMD EPYC).", "The learned potential PET-MAD, relaxations of the shaken end members, with the choice of their supercell (112 atoms): 85 s on 4 vCPUs (AMD EPYC).", "HSE06 single point with band energies, 4 runs (14 atoms, bands at 2 k-points): from 12 s (4×4×4 k-mesh) to 21 s (2×2×2 k-mesh) on 16 vCPUs (AMD EPYC), summing to 68 s.", "icet and the learned potential PET-MAD, search for a special quasirandom structure, and its relaxation to start DFT from (112 atoms): 76 s on 4 vCPUs (AMD EPYC).", "r²SCAN+SOC single point with band energies, 2 runs (14 atoms, 2×2×2 k-mesh, bands at 2 k-points): 10 to 27 s each on 4 vCPUs (AMD EPYC).", "HSE06 single point with unfolded bands (112 atoms, 1 k-point, bands at 2 k-points): 10 min on 16 vCPUs (AMD EPYC).", "Together these used 3.9 vCPU-hours.", "Its runs, timed or not, include those on its pure end members."]}}